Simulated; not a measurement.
{"formula": "NiTi3S6", "space_group": "R-3", "property": "phonon spectrum", "method": {"name": "harmonic phonons by finite displacements in r²SCAN", "program": "The DFT code for the forces and phonopy 4.13 for the interpolation, with our own scripts for the force constants and sums", "known_error": "In our tests on crystals that r²SCAN makes magnetic metals, the highest optical frequency at Γ, without any longitudinal shift, was typically 4% from the measured one and at worst 19% (12 crystals), but it gave a stable ferromagnet (hcp Co) a large imaginary mode in two programs."}, "notes": ["The force constants are from frozen waves at 4 distinct wavevectors, on a superlattice that is at least 11 Å across.", "The electrons are smeared by 0.15 eV, which weakens any anomaly that comes from the Fermi surface.", "The sums over the modes are given whether or not the crystal survives to each temperature, and leave out anharmonicity, thermal expansion, the electrons' part and the spins' part.", "The forces are those of its calculated ferrimagnetic order at 0 K.", "The k-points can move a metal's low modes far: in our tests a denser mesh raised one by half in one metal, and made a large imaginary one real in another.", "The spectrum is that of this magnetic state, and weak moments that the real metal lacks could hide an instability.", "An instability that the Fermi surface causes between the calculated wavevectors could be missed, as could a weak one to a uniform strain.", "The Debye temperature is that of a Debye spectrum with the same mean frequency, and can lie far from the usual one, which rests on the sound waves.", "The dispersion's lines are in the reciprocal axes of the conventional cell, and run from Γ up to the wave that doubles the primitive cell. A point with * is interpolated, which is least sure for the lowest branches, and can make a real mode imaginary.", "Wavevectors q are in the reciprocal axes of the conventional cell.", "The remaining notes are on the crystal's structure and ground state.", "Without a U, r²SCAN can turn an insulating sulfide or selenide with moments into a metal, as r²SCAN did GaV₄S₈ in our tests, though most such metals had no gap in HSE06 either.", "r²SCAN can give a metal moments that are too large, or that the real one lacks, and can choose the wrong order."], "values": {"has_imaginary_modes": false, "highest_frequency_cm-1": 403, "optical_frequencies_at_gamma_cm-1": [133, 133, 152, 154, 164, 185, 185, 193, 193, 240, 240, 248, 248, 274, 274, 281, 281, 281, 291, 312, 321, 321, 326, 334, 334, 364, 386], "frequencies_at_zone_boundary_cm-1": {"q = (0, 0, 3/2)": [71, 71, 114, 114, 116, 140, 157, 162, 183, 183, 188, 188, 236, 236, 248, 248, 282, 283, 286, 286, 286, 286, 305, 305, 317, 326, 331, 331, 334, 403], "q = (1/2, 0, 1/2)": [96, 101, 118, 124, 126, 129, 146, 146, 155, 165, 168, 199, 230, 234, 254, 259, 260, 263, 276, 286, 294, 300, 308, 310, 325, 325, 335, 346, 351, 365], "q = (0, 1/2, 1)": [99, 110, 112, 119, 127, 129, 143, 154, 160, 166, 175, 209, 231, 234, 249, 257, 259, 267, 278, 292, 297, 298, 302, 311, 324, 330, 336, 347, 359, 365]}, "dispersion_cm-1": {"(ζ, 0, 0)": {"ζ = 0": [0, 0, 0, 133, 133, 152, 154, 164, 185, 185, 193, 193, 240, 240, 248, 248, 274, 274, 281, 281, 281, 291, 312, 321, 321, 326, 334, 334, 364, 386], "ζ = 3/4*": [76, 81, 111, 123, 125, 145, 148, 156, 157, 162, 197, 201, 231, 245, 252, 260, 264, 270, 275, 283, 290, 301, 304, 309, 319, 325, 333, 343, 345, 386], "ζ = 3/2": [99, 110, 112, 119, 127, 129, 143, 154, 160, 166, 175, 209, 231, 234, 249, 257, 259, 267, 278, 292, 297, 298, 302, 311, 324, 330, 336, 347, 359, 365]}, "(ζ, ζ, 0)": {"ζ = 0": [0, 0, 0, 133, 133, 152, 154, 164, 185, 185, 193, 193, 240, 240, 248, 248, 274, 274, 281, 281, 281, 291, 312, 321, 321, 326, 334, 334, 364, 386], "ζ = 1/3*": [104, 113, 118, 126, 130, 135, 141, 145, 152, 173, 181, 182, 230, 238, 238, 253, 256, 263, 288, 290, 298, 300, 308, 312, 315, 324, 338, 343, 358, 368], "ζ = 1/2": [99, 110, 112, 119, 127, 129, 143, 154, 160, 166, 175, 209, 231, 234, 249, 257, 259, 267, 278, 292, 297, 298, 302, 311, 324, 330, 336, 347, 359, 365]}, "(0, 0, ζ)": {"ζ = 0": [0, 0, 0, 133, 133, 152, 154, 164, 185, 185, 193, 193, 240, 240, 248, 248, 274, 274, 281, 281, 281, 291, 312, 321, 321, 326, 334, 334, 364, 386], "ζ = 3/4*": [45, 45, 74, 125, 125, 149, 154, 164, 182, 182, 193, 193, 238, 238, 248, 248, 276, 276, 282, 287, 287, 287, 313, 313, 314, 326, 333, 333, 347, 397], "ζ = 3/2": [71, 71, 114, 114, 116, 140, 157, 162, 183, 183, 188, 188, 236, 236, 248, 248, 282, 283, 286, 286, 286, 286, 305, 305, 317, 326, 331, 331, 334, 403]}}, "density_of_states": {"bin_width_cm-1": 25, "percent_of_modes": [0, 0, 1, 4, 7, 12, 9, 5, 2, 8, 13, 11, 12, 10, 5, 1, 0]}, "mean_frequency_cm-1": 234, "mean_frequency_by_element_cm-1": {"Ni": 133, "Ti": 198, "S": 268}, "debye_temperature_of_the_mean_frequency_K": 448, "widest_gap_cm-1": 19, "branch_groups": [{"branches": 12, "range_cm-1": [0, 209], "kinetic_energy_percent": {"Ti": 51, "S": 25, "Ni": 24}}, {"branches": 18, "range_cm-1": [228, 403], "kinetic_energy_percent": {"S": 83, "Ti": 16}}], "zero_point_energy_meV_per_atom": 43.5, "vibrational_free_energy_meV_per_atom": {"50 K": 43, "100 K": 41, "200 K": 29, "298 K": 7, "600 K": -101, "1000 K": -302}, "vibrational_entropy_J_per_K_mol_atoms": {"50 K": 1.4, "100 K": 6.2, "200 K": 17.1, "298 K": 25.5, "600 K": 41.9, "1000 K": 54.4}, "isochoric_heat_capacity_J_per_K_mol_atoms": {"50 K": 3.6, "100 K": 11.2, "200 K": 19.5, "298 K": 22.2, "600 K": 24.2, "1000 K": 24.7}, "isochoric_specific_heat_at_298_K_J_per_g_K": 0.563, "mean_on_site_force_constant_N_per_m": {"Ni": 66, "Ti": 131, "S": 145}, "rms_displacement_along_one_axis_at_298_K_Å": {"Ni": 0.095, "Ti": 0.086, "S": 0.077}, "rms_displacement_along_one_axis_at_0_K_Å": {"Ni": 0.048, "Ti": 0.046, "S": 0.047}, "rms_displacement_by_axis_at_298_K_Å": {"Ni": {"c": 0.089, "perpendicular to c": 0.098}, "Ti": {"c": 0.085, "perpendicular to c": 0.086}, "S": {"c": 0.078, "perpendicular to c": 0.077}}}, "structure": {"cell": {"a": 5.902, "c": 17.081}, "sites": [["Ni", "3a", 0, 0, 0], ["Ti", "3b", 0, 0, 0.5], ["Ti", "6c", 0, 0, 0.1715], ["S", "18f", 0.003, 0.3295, 0.0826]], "relaxed_in": "r²SCAN", "starting_structure": "a measured one from the Crystallography Open Database"}, "ground_state": {"method": "r²SCAN", "program": "dft", "energy_above_hull_meV_per_atom": 0, "magnetic_order": "ferrimagnetic"}, "notes_on_the_results": {"notes": ["The zone's boundary is listed only where a wave doubles the cell. The softest mode there has 51% of its kinetic energy on S and 49% on Ti, and moves the atoms mostly perpendicular to c. Ti moves furthest."]}, "run_times": {"this_property": ["r²SCAN single point, 51 runs (spin-polarised): from 19 s (10 atoms, 648 k-points) to 3.1 min (20 atoms, 324 k-points) on 16 vCPUs, summing to 92 min.", "phonopy, phonon spectrum and thermal properties from given force constants (10 atoms): 2 s on 4 vCPUs (AMD EPYC).", "phonopy, phonon density of states from given force constants (10 atoms): 1 s on 4 vCPUs (AMD EPYC).", "phonopy, phonon dispersion from given force constants (10 atoms): 1 s on 4 vCPUs (AMD EPYC).", "Together these used 24 vCPU-hours."]}}